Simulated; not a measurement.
{"formula": "KAg2NbSe4", "space_group": "Ama2", "property": "lattice thermal conductivity", "of": {"temperature_K": 300}, "method": {"name": "harmonic phonons by finite displacements in r²SCAN+rVV10", "program": "Our DFT code for the forces and phonopy 4.13 for the interpolation, with our own scripts for the force constants and sums", "known_error": "In our tests of r²SCAN, 11 of 136 crystals with a measured structure had an imaginary mode, and in 7 crystals whose lowest mode was at 20i to 73i cm⁻¹, VASP's lay within 9 cm⁻¹ of it."}, "notes": ["Wavevectors q are in the reciprocal axes of the conventional cell. After ≡ comes the shortest equivalent one.", "The remaining notes are on the crystal's structure and ground state.", "r²SCAN+rVV10 puts Cu's and Ag's filled d levels too high, so such a compound's gap is typically 0.6 to 1.1 eV too narrow, and can close."], "caution": "Some of these results are doubtful; see the notes after them.", "structure": {"cell": {"a": 7.883, "b": 19.552, "c": 6.019}, "sites": [["K", "4b", 0.25, 0.1833, 0], ["Ag", "4a", 0, 0, 0.2817], ["Ag", "4b", 0.25, 0.3809, 0.2277], ["Nb", "4b", 0.25, 0.3839, 0.7269], ["Se", "4b", 0.25, 0.2802, 0.5107], ["Se", "4b", 0.25, 0.4875, 0.4903], ["Se", "8c", -0.0076, 0.3786, 0.9548]], "relaxed_in": "r²SCAN+rVV10", "starting_structure": "a calculated one from the Materials Project"}, "values": {"conductivity_W_per_m_K": null}, "ground_state": {"method": "r²SCAN+rVV10", "program": "our DFT code", "energy_above_hull_meV_per_atom": 21, "magnetic_order": "none"}, "notes_on_the_results": {"notes": ["No conductivity was calculated, since the Boltzmann equation needs every phonon to be real.", "There are imaginary modes at 4 of the 6 wavevectors that were calculated. The lowest calculated mode is 25i cm⁻¹ at the zone-boundary point q = (0, 0, 1) ≡ (0, 1, 0). It has 73% of its kinetic energy on Se and 18% on Ag. Se moves furthest. So the crystal would probably distort at 0 K, unless zero-point motion prevents it. Heat can make such a structure stable, which harmonic phonons can't show."]}, "run_times": {"this_property": ["Our DFT code, r²SCAN+rVV10 single point (16 atoms, 48 k-points): 28 s on 4 vCPUs (AMD EPYC).", "Our DFT code, r²SCAN+rVV10 single point, 122 runs: from 11 s (16 atoms, 48 k-points) to 1.7 min (32 atoms, 24 k-points) on 16 vCPUs, summing to 64 min.", "Our DFT code, r²SCAN DFPT permittivity and Born charges with their ground state (16 atoms, 36 k-points, further k-points of its own for the field's response): 20 s on 16 vCPUs (AMD EPYC).", "phonopy, phonon spectrum and thermal properties from given force constants (16 atoms): 5 s on 4 vCPUs (Intel Xeon).", "phonopy, phonon density of states from given force constants (16 atoms): 2 s on 4 vCPUs (Intel Xeon).", "Together these used 17 vCPU-hours."]}}